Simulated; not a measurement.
{"formula": "PbNb2F11", "space_group": "Ibam", "property": "electric field gradients and quadrupole couplings", "method": {"name": "r²SCAN", "program": "dft", "known_error": "In our tests on 74 crystals, none a known magnet or with a U, 83 quadrupole couplings lay typically 10% from the measured ones, but small ones can be far off, and in four salts with nearly degenerate d orbitals Fe's Mössbauer splittings were mostly 1.6 to 3 times too large."}, "notes": ["The gradients are for atoms at rest. Vzz is the tensor's principal value of largest size. A coupling is the size of eQVzz/h, for the isotope's tabulated quadrupole moment Q (Stone, IAEA, INDC(NDS)-0833, 2021). A site's number counts its element's sites in the structure's order.", "Spin–orbit coupling is left out, which can move the gradients at and beside Pb. In our tests it moved some heavy elements' by next to nothing, and Bi's in Bi₂Se₃ by over half.", "We haven't compared a gradient at Pb with measurement, so the known error doesn't cover it.", "The gradients are those of the magnetic state, whose order, uneven filling of the orbitals or slight distortion can give a site a gradient or an asymmetry that the structure's symmetry forbids. Where it makes a site's atoms differ, the largest is given. An NQR line leaves out the hyperfine field of that order, which would split it.", "The remaining notes are on the crystal's structure and ground state.", "Without a U, r²SCAN can turn an insulating oxide or halide with moments into a metal.", "r²SCAN can give a metal moments that are too large, or that the real one lacks, and can choose the wrong order."], "caution": "Some of these results are doubtful; see the notes after them.", "values": {"sites": {"Pb": {"Vzz_1e21_V_per_m2": 2.32, "asymmetry": 0.96}, "Nb": {"Vzz_1e21_V_per_m2": -8.69, "asymmetry": 0.88, "Vzz_axis": "along c", "isotope": "93Nb", "quadrupole_coupling_size_MHz": 67.2, "highest_NQR_line_MHz": 10.5}, "F1": {"Vzz_1e21_V_per_m2": 14.2, "asymmetry": 0.32}, "F2": {"Vzz_1e21_V_per_m2": 14.2, "asymmetry": 0.07}, "F3": {"Vzz_1e21_V_per_m2": 8.51, "asymmetry": 0.58}, "F4": {"Vzz_1e21_V_per_m2": 8.46, "asymmetry": 0.33}}}, "structure": {"cell": {"a": 7.693, "b": 10.041, "c": 11.391}, "sites": [["Pb", "4a", 0, 0, 0.25], ["Nb", "8j", 0.1308, 0.3206, 0], ["F", "4d", 0.5, 0, 0], ["F", "8j", 0.1347, 0.7175, 0], ["F", "16k", 0.0984, 0.1944, 0.1271], ["F", "16k", 0.2456, 0.0757, 0.3824]], "relaxed_in": "r²SCAN", "starting_structure": "a calculated one from the Alexandria database"}, "ground_state": {"method": "r²SCAN", "program": "dft", "energy_above_hull_meV_per_atom": 35, "magnetic_order": "ferromagnetic", "kind_of_order_is_decided_in_this_method": false}, "notes_on_the_results": {"notes": ["By Löwdin's projections, Nb's d orbitals hold 2.75 electrons, and dxy + dx²−y² − (dxz + dyz)/2 − dz² is −0.22, with z along the axis of Vzz. These counts move charge from anions to cations, so they compare only between sites with like neighbours, and to about 0.03 electron. A positive imbalance makes Vzz more positive, but uneven p orbitals, which aren't counted, often outweigh it.", "At Pb, F1, F2, F3 and F4, a coarser mesh of k-points may change the gradient by up to a quarter, or by 0.04 × 10²¹ V/m² where it is small.", "Where the asymmetry is near 1, Vzz's sign and axis say little.", "The remaining notes are on the crystal's structure and ground state.", "The magnetic order is undecided, since the lowest states are too close to rank with confidence."]}, "run_times": {"this_property": ["r²SCAN single point with electric field gradients, 2 runs (28 atoms, spin-polarised): 40 s (144 k-points) and 84 s (256 k-points) on 16 vCPUs (Intel Xeon).", "r²SCAN single point (28 atoms, 256 k-points, spin-polarised): 1.9 min on 16 vCPUs (Intel Xeon).", "Together these used 63 vCPU-minutes."]}}